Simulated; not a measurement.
{"formula": "CsLiFe2Cl6", "space_group": "P1", "property": "altermagnetism and spin splitting", "method": {"name": "r²SCAN+U+rVV10 (U = 2.5 eV on Fe)", "program": "dft", "known_error": "Its classing of a given order agreed with a second analysis for all 137 antiferromagnets in our tests, so it is as sure as the calculated order and structure."}, "notes": ["The remaining notes are on the crystal's structure and ground state.", "In our tests on five chlorides and bromides, the gap in r²SCAN with a U was up to 1.5 eV too narrow.", "r²SCAN+U+rVV10 can choose the wrong magnetic order, or give one to a crystal that really has none."], "caution": "The crystal's structure or ground state is in some doubt; see the notes after the results.", "values": {"is_altermagnet": false, "largest_spin_moment_within_a_sphere_μB": 3.48}, "structure": {"cell": {"a": 6.406, "b": 6.976, "c": 7.527, "alpha": 58.57, "beta": 78.64, "gamma": 87.32}, "sites": [["Cs", "1a", 0, 0, 0], ["Li", "1a", 0.3971, 0.5361, 0.6459], ["Fe", "1a", 0.2532, 0.3978, 0.2737], ["Fe", "1a", 0.689, 0.1261, 0.4918], ["Cl", "1a", 0.0528, 0.0475, 0.4868], ["Cl", "1a", 0.1128, 0.5416, 0.4809], ["Cl", "1a", 0.1831, 0.5251, 0.9444], ["Cl", "1a", 0.543, 0.1678, 0.7737], ["Cl", "1a", 0.5801, 0.8827, 0.406], ["Cl", "1a", 0.6254, 0.4767, 0.2009]], "relaxed_in": "r²SCAN+U+rVV10 (U = 2.5 eV on Fe)", "starting_structure": "a calculated one from the Alexandria database"}, "ground_state": {"method": "r²SCAN+U+rVV10", "program": "dft", "energy_above_hull_meV_per_atom": 92, "magnetic_order": "antiferromagnetic"}, "notes_on_the_results": {"notes": ["In the calculated order, spins are opposed in all of the Fe1–Fe2 pairs at 3.49 Å and in all at 3.80 Å. An element's sites are numbered as they come in the structure. The real crystal's pattern can be another.", "It isn't an altermagnet, since a translation takes one spin's atoms to the other's, which makes the two spins' bands the same at every k-point. None of the orders that were searched is one.", "The remaining notes are on the crystal's structure and ground state.", "The crystal's relaxation moved far from the starting structure."]}}